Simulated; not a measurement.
{"formula": "CaPt2Sb2", "space_group": "P2_1/m", "property": "band gap", "method": {"name": "HSE06, without phonons or spin–orbit coupling, but for the values that name the coupling", "program": "dft", "known_error": "In our tests HSE06 closed several narrow gaps, of up to 0.3 eV, and an optical one of 0.75 eV. A zero can also be false where the real crystal has a lower symmetry."}, "structure": {"cell": {"a": 4.924, "b": 4.533, "c": 10.27, "beta": 97.18}, "sites": [["Ca", "2e", 0.2226, 0.25, 0.2646], ["Pt", "2e", 0.2152, 0.25, 0.8751], ["Pt", "2e", 0.68, 0.25, 0.5002], ["Sb", "2e", 0.2049, 0.25, 0.6192], ["Sb", "2e", 0.7429, 0.25, 0.9843]], "relaxed_in": "r²SCAN", "starting_structure": "a calculated one from the Alexandria database"}, "values": {"band_gap_eV": 0.0, "band_gap_with_spin_orbit_eV": 0.0}, "ground_state": {"method": "r²SCAN", "program": "dft", "energy_above_hull_meV_per_atom": 68, "band_gap_eV": 0.0, "band_gap_with_spin_orbit_eV": 0.0, "magnetic_order": "none"}, "notes_on_the_results": {"notes": ["When HSE06 is made self-consistent with spin–orbit coupling, there is still no gap."]}, "run_times": {"this_property": ["HSE06 single point with band energies (10 atoms, 64 k-points, bands at 8 k-points): 30 s on 16 vCPUs (AMD EPYC).", "r²SCAN+SOC single point with band energies (10 atoms, 120 k-points, with a search for the band edges over many further k-points): 32 s on 16 vCPUs (AMD EPYC).", "HSE06+SOC single point with band energies (10 atoms, 64 k-points, bands at 1 k-point): 2.1 min on 32 vCPUs (AMD EPYC).", "Together these used 84 vCPU-minutes."]}}